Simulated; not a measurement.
{"material": "amorphous Sc₀.₈Sm₀.₂O₀.₉₁N₀.₃₉ on 4H-SiC", "family": "amorphous insulators on GaN and silicon carbide", "design": {"channel": "4H-SiC", "host": "Sc", "guest": "Sm", "share": 0.2, "nitrogen": 0.3}, "what": "one cell of amorphous Sc₀.₈Sm₀.₂O₀.₉₁N₀.₃₉", "formula": "Sc37Sm9N18O42", "method": "Quenched from the melt with the learned potential PET-MAD, which also gave the vibrations, and relaxed with its cell in r²SCAN (our DFT code). The gap with vibrations is from one snapshot, so its difference from the gap at rest is noisy. A gap is at Γ. It passes over one filled level for every 20 anions, and up to as many empty ones that are spread over fewer than ten atoms. The optical permittivity is from r²SCAN in VASP.", "check_against_measurements": {"summary": "Barriers for holes were compared with 18 photoemission values from three groups, mostly of simple oxides on GaN. A change of insulator within one group's values was 0.63 eV off, against 1.03 eV for predicting no change, but among the metal oxides alone it was hardly better than predicting no change. Barriers for electrons failed the same check (1.6 eV off, no better than no change), and oxynitrides, the interface's own dipole and the other properties are unchecked.", "properties": {"barrier for holes": {"bar": "missed, with an error in a change of 0.63 eV, where 0.5 was allowed and predicting no change gives 1.03", "least_change_taken_as_resolved": "0.65 eV"}}, "failed": {"barrier for electrons": "an error in a change of 1.63 eV, against a bar of 0.50 and 1.60 for predicting no change"}}, "known_limit": "Against 12 measured cases on GaN and SiC, ten of this method's conduction edges were within about 0.8 eV, as often high as low. MgO's was about 3 eV too low, and that of an oxide of Al and Ti 1.5 eV too high. So a change in the barrier for electrons between insulators was no better than predicting none. Where our DFT code holds a lanthanide's 4f shell in the core, it uses pslibrary's PAW files with an added f projector. That projector was set by agreement with VASP, so a repeat in VASP isn't wholly independent.", "caveats": ["The learned potential treated Sm as Y. DFT has Sm with its 4f shell in the core, so the edges leave out any 4f levels.", "By our own rule, a cell is partly crystallised if its cations' strongest Bragg peak is over half a perfect crystal's. Glassy ones have 0.15 to 0.4 of it, and some lie between.", "The hybrid's gaps of these glasses can miss those of real films by about 2 eV either way. Silica's is 9.9 eV against a measured 8.9 (Afanas'ev and Stesmans, 2000), and MgO's barriers on GaN are 2.3 eV for holes and 0.1 for electrons, against a measured 1.2 and 2.8 (Supardan and colleagues, 2019)."], "quench_ps": 13.8, "partly_crystallised": false, "gap_ev": {"r2scan": 2.661, "hse06": 3.433, "dielectric_dependent_pbe0": 3.826, "dielectric_dependent_pbe0_with_vibrations": 3.675}, "cations": {"Sc": {"anions_around": 5.351, "median_bond_angstrom": 2.126}, "Sm": {"anions_around": 6.222, "median_bond_angstrom": 2.376}}, "largest_force_left_ev_angstrom": 0.021, "structure_from_learned_potential": {"lattice_angstrom": [[11.301, 0.0, 0.0], [0.0, 11.301, 0.0], [0.0, 0.0, 11.301]], "sites_fractional": [["O", 0.8512, 0.1767, 0.958], ["Sc", 0.0664, 0.7257, 0.1282], ["Sm", 0.3549, 0.7272, 0.0458], ["O", 0.0967, 0.7252, 0.64], ["Sc", 0.2148, 0.8459, 0.3179], ["Sc", 0.1324, 0.3911, 0.6906], ["Sc", 0.9842, 0.4777, 0.345], ["Sc", 0.6165, 0.658, 0.6395], ["Sc", 0.7769, 0.8747, 0.7119], ["Sc", 0.4269, 0.6627, 0.3544], ["O", 0.7828, 0.0553, 0.7133], ["O", 0.5512, 0.733, 0.9753], ["O", 0.2239, 0.9007, 0.7423], ["Sm", 0.9666, 0.0713, 0.8404], ["O", 0.6193, 0.2474, 0.81], ["O", 0.2784, 0.2133, 0.3845], ["O", 0.6306, 0.0686, 0.4797], ["Sc", 0.3102, 0.3857, 0.447], ["O", 0.2506, 0.9917, 0.2086], ["O", 0.3979, 0.9098, 0.0239], ["O", 0.4641, 0.2982, 0.5348], ["N", 0.3683, 0.3229, 0.8245], ["O", 0.6052, 0.2536, 0.056], ["Sc", 0.8987, 0.2087, 0.2971], ["Sm", 0.833, 0.1296, 0.5502], ["N", 0.9936, 0.5, 0.6655], ["O", 0.972, 0.5916, 0.2038], ["O", 0.7122, 0.2785, 0.5835], ["N", 0.207, 0.3492, 0.116], ["N", 0.9358, 0.9198, 0.0405], ["N", 0.6812, 0.503, 0.5483], ["O", 0.9695, 0.8786, 0.786], ["Sc", 0.4875, 0.2074, 0.9261], ["Sc", 0.7906, 0.0194, 0.0448], ["Sc", 0.7417, 0.3181, 0.9366], ["Sm", 0.2719, 0.9995, 0.9149], ["O", 0.1773, 0.9516, 0.4892], ["N", 0.5437, 0.5517, 0.7668], ["O", 0.4297, 0.9394, 0.4058], ["Sc", 0.903, 0.8822, 0.3644], ["O", 0.0583, 0.1602, 0.2267], ["Sc", 0.6267, 0.1471, 0.1987], ["Sm", 0.3412, 0.8887, 0.5791], ["O", 0.9094, 0.3681, 0.2207], ["N", 0.2796, 0.4843, 0.6221], ["O", 0.0132, 0.0849, 0.6397], ["O", 0.1903, 0.2501, 0.6031], ["Sc", 0.6051, 0.8791, 0.4407], ["Sc", 0.0601, 0.9091, 0.6289], ["O", 0.4013, 0.0765, 0.6115], ["Sc", 0.4413, 0.9538, 0.196], ["Sc", 0.1817, 0.6045, 0.5297], ["Sc", 0.658, 0.6157, 0.9033], ["N", 0.1571, 0.479, 0.3915], ["O", 0.6862, 0.5596, 0.242], ["Sc", 0.8249, 0.5313, 0.1222], ["Sc", 0.7176, 0.6341, 0.3985], ["O", 0.7367, 0.9096, 0.8914], ["Sc", 0.9238, 0.6704, 0.6217], ["N", 0.2298, 0.6796, 0.1945], ["N", 0.1163, 0.1223, 0.9628], ["Sc", 0.562, 0.9108, 0.9469], ["Sc", 0.4492, 0.1179, 0.4255], ["O", 0.2862, 0.6412, 0.8715], ["N", 0.4106, 0.4734, 0.3114], ["N", 0.6203, 0.9651, 0.1121], ["Sc", 0.6518, 0.7771, 0.1652], ["Sc", 0.6255, 0.3974, 0.7094], ["O", 0.8864, 0.4217, 0.9943], ["O", 0.6587, 0.3036, 0.2982], ["Sc", 0.8473, 0.4212, 0.5835], ["O", 0.6601, 0.4735, 0.0129], ["O", 0.1772, 0.8343, 0.9885], ["Sc", 0.1477, 0.7469, 0.834], ["Sc", 0.2373, 0.4975, 0.2244], ["Sm", 0.1146, 0.1366, 0.462], ["Sc", 0.613, 0.3598, 0.4563], ["Sc", 0.8806, 0.7904, 0.9285], ["Sc", 0.0746, 0.9985, 0.1314], ["N", 0.782, 0.6901, 0.7486], ["O", 0.7802, 0.684, 0.0377], ["N", 0.4574, 0.1328, 0.2489], ["Sm", 0.0141, 0.289, 0.066], ["Sc", 0.2329, 0.2854, 0.9486], ["O", 0.0113, 0.6577, 0.9213], ["N", 0.5592, 0.7053, 0.4731], ["Sc", 0.9487, 0.5, 0.8465], ["N", 0.4794, 0.7704, 0.2198], ["N", 0.0487, 0.8531, 0.26], ["O", 0.6081, 0.8772, 0.6442], ["O", 0.3471, 0.1623, 0.0206], ["Sc", 0.3696, 0.5117, 0.7811], ["Sm", 0.5928, 0.0825, 0.6835], ["O", 0.9285, 0.3001, 0.4637], ["O", 0.802, 0.1125, 0.1961], ["O", 0.9295, 0.0572, 0.4031], ["Sc", 0.3513, 0.2402, 0.663], ["O", 0.4833, 0.0446, 0.8457], ["O", 0.2866, 0.7322, 0.4568], ["Sc", 0.2829, 0.1827, 0.1987], ["Sm", 0.561, 0.4209, 0.1777], ["O", 0.7882, 0.4154, 0.7797], ["O", 0.0872, 0.3749, 0.8641], ["O", 0.8901, 0.5811, 0.4613], ["O", 0.8972, 0.8473, 0.5527], ["N", 0.7403, 0.8097, 0.3302]]}, "structure_after_r2scan": {"lattice_angstrom": [[11.6, 0.168, -0.187], [0.168, 11.179, -0.183], [-0.187, -0.183, 11.352]], "sites_fractional": [["O", 0.8462, 0.1749, 0.9608], ["Sc", 0.068, 0.7257, 0.1215], ["Sm", 0.3552, 0.7227, 0.0414], ["O", 0.0992, 0.7141, 0.6353], ["Sc", 0.2126, 0.8469, 0.3164], ["Sc", 0.1333, 0.3971, 0.7017], ["Sc", 0.9893, 0.4897, 0.3417], ["Sc", 0.6219, 0.658, 0.6365], ["Sc", 0.7781, 0.8717, 0.7122], ["Sc", 0.4315, 0.6682, 0.3531], ["O", 0.785, 0.0519, 0.7193], ["O", 0.5543, 0.7305, 0.9754], ["O", 0.2153, 0.8984, 0.7404], ["Sm", 0.968, 0.0645, 0.8459], ["O", 0.6103, 0.258, 0.8116], ["O", 0.2789, 0.2154, 0.3892], ["O", 0.6218, 0.069, 0.4773], ["Sc", 0.32, 0.3884, 0.44], ["O", 0.2517, 0.9928, 0.2087], ["O", 0.4022, 0.9101, 0.0251], ["O", 0.4661, 0.2991, 0.5325], ["N", 0.3583, 0.3287, 0.8278], ["O", 0.6025, 0.2517, 0.0554], ["Sc", 0.891, 0.2115, 0.2967], ["Sm", 0.8313, 0.1157, 0.5472], ["N", 0.9862, 0.4932, 0.6724], ["O", 0.9775, 0.5951, 0.2], ["O", 0.7141, 0.2753, 0.5857], ["N", 0.2084, 0.354, 0.1233], ["N", 0.9392, 0.9254, 0.0306], ["N", 0.6843, 0.4998, 0.5433], ["O", 0.9705, 0.8628, 0.7812], ["Sc", 0.4825, 0.213, 0.9247], ["Sc", 0.7899, 0.0194, 0.0432], ["Sc", 0.7379, 0.3185, 0.9379], ["Sm", 0.2733, 0.0025, 0.914], ["O", 0.174, 0.9463, 0.4887], ["N", 0.5463, 0.5558, 0.7594], ["O", 0.4278, 0.937, 0.4034], ["Sc", 0.9046, 0.8745, 0.3613], ["O", 0.05, 0.163, 0.2325], ["Sc", 0.6218, 0.1437, 0.198], ["Sm", 0.3429, 0.8915, 0.5832], ["O", 0.9027, 0.3766, 0.2293], ["N", 0.2848, 0.4712, 0.6187], ["O", 0.0102, 0.0758, 0.6396], ["O", 0.179, 0.2441, 0.6232], ["Sc", 0.6047, 0.8784, 0.4404], ["Sc", 0.0613, 0.9037, 0.624], ["O", 0.3971, 0.0847, 0.6102], ["Sc", 0.4411, 0.9504, 0.1994], ["Sc", 0.1962, 0.6055, 0.5286], ["Sc", 0.6618, 0.6148, 0.9018], ["N", 0.1599, 0.4849, 0.3902], ["O", 0.6889, 0.5687, 0.236], ["Sc", 0.826, 0.5344, 0.1249], ["Sc", 0.7202, 0.6317, 0.3987], ["O", 0.7331, 0.9067, 0.8915], ["Sc", 0.9295, 0.6667, 0.6258], ["N", 0.2299, 0.6861, 0.1923], ["N", 0.1179, 0.1252, 0.9775], ["Sc", 0.5628, 0.9094, 0.9506], ["Sc", 0.4454, 0.1179, 0.4279], ["O", 0.2817, 0.6379, 0.8593], ["N", 0.4089, 0.4784, 0.3118], ["N", 0.6212, 0.9617, 0.1157], ["Sc", 0.6519, 0.7707, 0.1663], ["Sc", 0.6346, 0.3988, 0.7065], ["O", 0.8813, 0.4238, 0.9963], ["O", 0.6606, 0.3047, 0.2995], ["Sc", 0.8493, 0.4172, 0.5771], ["O", 0.6596, 0.4755, 0.0109], ["O", 0.1792, 0.8358, 0.9852], ["Sc", 0.1401, 0.7471, 0.833], ["Sc", 0.2383, 0.5058, 0.2288], ["Sm", 0.1087, 0.1413, 0.4619], ["Sc", 0.6123, 0.3518, 0.4581], ["Sc", 0.8795, 0.7862, 0.925], ["Sc", 0.076, 0.0026, 0.1304], ["N", 0.7867, 0.687, 0.7486], ["O", 0.7843, 0.685, 0.0347], ["N", 0.4566, 0.1346, 0.251], ["Sm", 0.0154, 0.2937, 0.0732], ["Sc", 0.2309, 0.2928, 0.9541], ["O", 0.014, 0.6569, 0.9237], ["N", 0.5641, 0.7035, 0.4692], ["Sc", 0.9421, 0.4976, 0.8502], ["N", 0.4844, 0.7659, 0.2173], ["N", 0.0498, 0.8559, 0.2551], ["O", 0.6159, 0.8757, 0.6375], ["O", 0.3496, 0.1717, 0.0218], ["Sc", 0.3761, 0.5124, 0.7757], ["Sm", 0.5931, 0.0878, 0.6853], ["O", 0.9284, 0.288, 0.4685], ["O", 0.7947, 0.1155, 0.1938], ["O", 0.9251, 0.05, 0.3918], ["Sc", 0.3447, 0.2553, 0.6582], ["O", 0.485, 0.0453, 0.8482], ["O", 0.2928, 0.7298, 0.456], ["Sc", 0.2863, 0.1834, 0.1992], ["Sm", 0.5615, 0.4255, 0.1762], ["O", 0.7859, 0.4153, 0.7866], ["O", 0.0837, 0.3764, 0.8711], ["O", 0.8897, 0.5777, 0.4631], ["O", 0.8999, 0.8459, 0.5486], ["N", 0.74, 0.8084, 0.3334]]}, "run_times": ["r²SCAN and HSE06 on the channel's crystal in our DFT code (8 atoms): 8 s on 16 vCPUs (Intel Xeon).", "melt, quench and vibrations of the glass with PET-MAD, 6 runs (106 atoms): 2,243 to 2,583 s each on 4 vCPUs (AMD EPYC).", "r²SCAN relaxation of the glass in our DFT code, 6 runs (106 atoms): 162 to 880 s each on 16 vCPUs (AMD EPYC, Intel Xeon).", "levels of the glass in our DFT code, once with HSE06 and twice with dielectric-dependent PBE0, 6 runs (106 atoms): 302 to 674 s each on 16 vCPUs (AMD EPYC, Intel Xeon).", "melt and quench of the insulator on the channel with PET-MAD, 10 runs (282 atoms): 1,189 to 2,084 s each on 16 vCPUs (AMD EPYC).", "r²SCAN relaxation of the stack in our DFT code, 10 runs (378 atoms): 289 to 754 s each on 16 vCPUs (AMD EPYC, Intel Xeon)."]}